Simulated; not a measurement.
{"formula": "Bi3ScSe6", "space_group": "P2_1/m", "property": "large polarons", "method": {"name": "r²SCAN+rVV10, by Fröhlich's model and Feynman's solution of it, from the band masses, the Born charges and the vibrations at Γ, with the response to a field in r²SCAN", "program": "dft", "known_error": "In our tests on six simple semiconductors and halides, the electrons' coupling lay within 20% of the value that follows from measurements in five (listed by Devreese, arXiv:cond-mat/0004497) and was half of it in CuCl (whose measured phonon we took from memory), and holes, edges of d or f bands and compounds of Pb, Bi or Po weren't tested."}, "notes": ["Spin–orbit coupling is left out. Where an edge is made of the levels of Bi or Se, other than s levels, it can change that carrier's mass severalfold, and the other values change with the mass.", "Masses are in electron masses, at the polar phonons' energy from each band edge, and α is the Fröhlich coupling. The model leaves out short-range forces, which can trap a carrier whatever its α.", "Here k is in the reciprocal vectors of the cell that is given.", "The remaining notes are on the crystal's structure and ground state.", "The ground state's band edges weren't searched for again with spin–orbit coupling, so its gap with that may be too wide. The ground state's two gaps alone don't show whether spin–orbit coupling has inverted the bands.", "Without spin–orbit coupling, the gap in r²SCAN+rVV10 of a compound of Pb, Bi or Po can be far wider than the real one, as it is in PbTe and Bi₂Te₃.", "With spin–orbit coupling a gap in r²SCAN+rVV10 is usually too narrow, unless the bands are inverted, so it needn't be nearer the real one than the gap without."], "caution": "Some of these results are doubtful; see the notes after them.", "values": {"electron_frohlich_coupling": null, "electron_polaron_binding_meV": null, "electron_polaron_mass_m_e": null, "hole_frohlich_coupling": null, "hole_polaron_binding_meV": null, "hole_polaron_mass_m_e": null, "mean_longitudinal_polar_phonon_meV": null}, "structure": {"cell": {"a": 11.998, "b": 4.002, "c": 11.853, "beta": 106.01}, "sites": [["Bi", "2e", 0.018, 0.25, 0.3062], ["Bi", "2e", 0.4102, 0.25, 0.8518], ["Bi", "2e", 0.6626, 0.25, 0.5791], ["Sc", "2e", 0.8193, 0.25, 0.9659], ["Se", "2e", 0.0402, 0.25, 0.9043], ["Se", "2e", 0.2102, 0.25, 0.2216], ["Se", "2e", 0.3768, 0.25, 0.0726], ["Se", "2e", 0.4082, 0.25, 0.5886], ["Se", "2e", 0.7534, 0.25, 0.1869], ["Se", "2e", 0.8786, 0.25, 0.5279]], "relaxed_in": "r²SCAN+rVV10", "starting_structure": "a calculated one from the Alexandria database"}, "ground_state": {"method": "r²SCAN+rVV10", "program": "dft", "energy_above_hull_meV_per_atom": 85, "magnetic_order": "none"}, "notes_on_the_results": {"notes": ["A polar vibration is so soft that the coupling depends on small errors in the forces. The lowest polar one lies at 13 cm⁻¹, and its kinetic energy is 62% Bi and 37% Se. Adding (2.5 meV)² to the square of each vibration's energy changes the coupling by more than our limit of 8%.", "ε∞ is 13.57 and ε₀ is 47.5, and 1/ε∞ − 1/ε₀, as a mean over directions, is 0.0521. The longitudinal polar modes that screen most lie between 10 and 28 meV. Of all this, only ε∞ counts as a value.", "Electrons, at the zone-boundary point k = (0.5, 0, 0): the conductivity mass is 0.34, and α uses ⟨√m⟩² = 0.37. Summed over the polar modes, α is 0.93, and with a mean phonon of 18 meV the length √(ħ/2mω) is 24.1 Å. The polaron is bound by 16.6 meV, and its mass is 0.41. By direction and band, the masses run from about 0.21 to 0.73 or more, so one mass stands for them only roughly. At 0.27 Å⁻¹ from this edge the band is still within 0.05 eV of it, where even the heaviest fitted mass would put it 0.37 eV away. So the band is flatter along that way than the model takes it to be, or has another valley there, and these carriers' values are rough. Another valley at a point near k = (0.16, 0.34, −0.53), 0.15 eV further from the gap, is left out. None of these numbers for the electrons counts as a value, since they rest on that soft vibration.", "Holes, at the zone-boundary point k = (0, 0, 0.5): the conductivity mass is 0.85, and α uses ⟨√m⟩² = 0.93. Summed over the polar modes, α is 1.45, and with a mean phonon of 18 meV the length √(ħ/2mω) is 15.1 Å. The polaron is bound by 26.5 meV, and its mass is 1.1. With the band's anisotropy, the coupling is taken to add to the polaron's mass as α = 1.63 would in a round band. By direction and band, the masses run from about 0.46 to 1.4 or more, so one mass stands for them only roughly. None of these numbers for the holes counts as a value, since they rest on that soft vibration.", "The lowest vibration at Γ, at 13 cm⁻¹, is too near zero to tell whether the crystal would distort.", "With so narrow a calculated gap, ε∞ and a light band's mass can be far off, and the polarons' values with them."]}, "run_times": {"this_property": ["r²SCAN+rVV10 finite-difference Γ-point phonons with their ground state (20 atoms, 48 k-points): 20 s on one H100 GPU.", "r²SCAN+rVV10 finite-difference Γ-point phonons with their ground state (20 atoms, 180 k-points): 27 min on 16 vCPUs (AMD EPYC).", "r²SCAN DFPT permittivity and Born charges with their ground state (20 atoms, 48 k-points, further k-points of its own for the field's response): 6.3 min on 16 vCPUs (AMD EPYC).", "r²SCAN+rVV10 single point with band energies, 5 runs (20 atoms, 18 k-points): from 9 s (bands at 15 k-points) to 42 s (bands at 105 k-points) on 16 vCPUs, summing to 1.9 min.", "Together these used 9.3 vCPU-hours and 20 s of an H100."]}}